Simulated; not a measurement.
{"formula": "Ba3MgTaNbO9", "space_group": "P3m1", "property": "effective masses", "method": {"name": "r²SCAN without spin–orbit coupling or phonons, as the bare bands' conductivity masses, averaged over each edge's carriers at 300 K", "program": "The DFT code and BoltzTraP2 26.3.1", "known_error": "In our tests against HSE06 with spin–orbit coupling, r²SCAN's mean masses were 8% off for the electrons of 12 semiconductors and 13% off for the holes of nine, which were mostly too light."}, "notes": ["A carrier's mass is the harmonic mean over directions.", "The distance to the next band is the least at one k-point, among the states within 0.1 eV of the edge.", "Spin–orbit coupling on its heavy atoms can change the masses markedly.", "The remaining notes are on the crystal's structure and ground state.", "In a wide-gap oxide of Ti, V, Nb, Ta, Mo or W, the gap in r²SCAN is typically 0 to 15% below the measured edge of absorption, by our tests."], "structure": {"cell": {"a": 5.783, "c": 7.101}, "sites": [["Ba", "1a", 0, 0, 0], ["Ba", "1b", "1/3", "2/3", 0.3362], ["Ba", "1c", "2/3", "1/3", 0.667], ["Mg", "1a", 0, 0, 0.5028], ["Ta", "1b", "1/3", "2/3", 0.8237], ["Nb", "1c", "2/3", "1/3", 0.1797], ["O", "3d", 0.1718, 0.8282, 0.6748], ["O", "3d", 0.4993, 0.5007, 0.9996], ["O", "3d", 0.8282, 0.1718, 0.3249]], "relaxed_in": "r²SCAN", "starting_structure": "a calculated one from the Materials Project"}, "values": {"electron_mass_mₑ": 1.1, "electron_masses_by_direction_mₑ": {"in the ab plane": 0.96, "along c": 1.4}, "electron_density_of_states_mass_mₑ": 1.0, "effective_density_of_conduction_states_at_300_K_per_cm3": 2.7e+19, "conduction_bottom_at": "Γ", "distance_to_the_next_conduction_band_eV": 0.09, "hole_mass_mₑ": 2.1, "hole_masses_by_direction_mₑ": {"in the ab plane": 2.1, "along c": 2.2}, "hole_density_of_states_mass_mₑ": 7.0, "effective_density_of_valence_states_at_300_K_per_cm3": 4.6e+20, "valence_top_at": "A", "distance_to_the_next_valence_band_eV": 0.0}, "ground_state": {"method": "r²SCAN", "program": "dft", "energy_above_hull_meV_per_atom": 0, "magnetic_order": "none"}, "notes_on_the_results": {"notes": ["Three bands meet at the valence top."]}, "run_times": {"this_property": ["r²SCAN single point with band energies, 2 runs (15 atoms, 4×4×4 k-mesh): 22 s (bands at 38 k-points) and 28 s (bands at 33 k-points) on 4 vCPUs (AMD EPYC).", "r²SCAN single point with band energies, 4 runs (15 atoms, 4×4×4 k-mesh): from 18 s (bands at 233 k-points) to 26 s (bands at 320 k-points) on 16 vCPUs (AMD EPYC), summing to 83 s.", "BoltzTraP2, band interpolation and Boltzmann transport (15 atoms, 10 bands, 519 irreducible k-points): 25 s on 4 vCPUs (AMD EPYC).", "Together these used 27 vCPU-minutes."]}}